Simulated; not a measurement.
{"series": "Ni(cyclo[C(CHCH3)CHCHCHCH])* → Ni* + cyclo[C(CHCH3)CHCHCHCH]* on NiAl(110)", "what_changes": "the layer that covers the face", "about": "These values are gathered from the members' own records, and the series may have further members that aren't given here. A pair of members is compared in the methods that have both. The methods disagree on it if two put it in opposite orders, each by more than any stated margin, and it's otherwise too close to tell if one is within that margin. Signs are counted likewise. A percentage is null where the mean size is within the margin. Agreement between methods doesn't show that they're right.", "quantities": [{"quantity": "the top above the reactants, in eV", "methods_and_checks": ["Plane-wave PAW DFT. rev-vdW-DF2 made the structures and vibrations, from starts that learned potentials proposed, and r²SCAN+rVV10, optB88-vdW and RPBE are single points on those structures. optB88-vdW is close kin to rev-vdW-DF2, so their agreement shows little. RPBE has no dispersion, so it binds large fragments too weakly, to the slab and to each other. A star marks what is adsorbed. Energies are electronic, with no zero-point energy unless they say so. PET-MAD ran with D3 dispersion. A covered cell keeps its whole layer, and no barrier to getting through that is counted. Against 15 barriers of small molecules on Ru, Rh, Ir and NiAl, derived from measurements (three are those of functionals that match molecular beams, one of them RPBE), the mean absolute error was 0.41 eV (46% of the mean size) in rev-vdW-DF2, 0.50 (55%) in r²SCAN+rVV10, 0.35 (39%) in optB88-vdW and 0.16 (18%) in RPBE. On average rev-vdW-DF2 put the 7 from the gas 0.56 eV (77%) too low, the 5 splittings on the surface 0.29 eV (31%) too low and the 3 recombinations 0.28 eV (22%) too high. In rev-vdW-DF2, 29 differences between them of over 0.2 eV (0.87 on average) were 58% off, and 86% had the right sign. So rev-vdW-DF2 missed our pass mark (0.2 eV and 25%, with differences under 50% off and 85% right in sign). RPBE met it. Trends between faces are barely tested. No measured case had a halogen, a precursor or a large ligand, or was on Mo or a silicide. That check is of clean faces. Among spectators only two values were checked, water's binding among O on Ru and CO's barrier to burning among O on Rh (with 0.44 of a layer, against the measured 0.5), and the mean absolute error was 0.18 eV (20% of the mean size) in rev-vdW-DF2, 0.33 (37%) in r²SCAN+rVV10, 0.18 (21%) in optB88-vdW and 0.27 (30%) in RPBE. These are too few for a pass."], "members": [{"member": "none", "rev-vdW-DF2": 1.35, "r²SCAN+rVV10": 1.43, "optB88-vdW": 1.43, "RPBE": 1.69}, {"member": "I*, 2 in the cell, or 2.1 a nm²", "note": "On the lowest proposed path DFT couldn't converge this step's saddle, so the barrier is only an estimate, which may be too high or too low.", "rev-vdW-DF2": 1.63, "r²SCAN+rVV10": 1.7, "optB88-vdW": 1.74, "RPBE": 2.04}], "agreement": {"margin": 0.05, "all methods but RPBE": {"on_each_member's_sign": {"agree": 2, "disagree": 0}, "on_each_pair's_order": {"agree": 1, "disagree": 0}}, "all methods": {"on_each_member's_sign": {"agree": 2, "disagree": 0}, "on_each_pair's_order": {"agree": 1, "disagree": 0}}, "r²SCAN+rVV10 against rev-vdW-DF2": {"on_each_member's_sign": {"agree": 2, "disagree": 0}, "on_each_pair's_order": {"agree": 1, "disagree": 0}, "mean_difference": 0.075, "mean_absolute_difference_as_percent_of_the_mean_size": 5.0, "mean_absolute_difference_in_changes_between_members_as_percent_of_their_mean_size": 3.6}, "optB88-vdW against rev-vdW-DF2": {"on_each_member's_sign": {"agree": 2, "disagree": 0}, "on_each_pair's_order": {"agree": 1, "disagree": 0}, "mean_difference": 0.095, "mean_absolute_difference_as_percent_of_the_mean_size": 6.4, "mean_absolute_difference_in_changes_between_members_as_percent_of_their_mean_size": 10.7}, "RPBE against rev-vdW-DF2": {"on_each_member's_sign": {"agree": 2, "disagree": 0}, "on_each_pair's_order": {"agree": 1, "disagree": 0}, "mean_difference": 0.375, "mean_absolute_difference_as_percent_of_the_mean_size": 25.2, "mean_absolute_difference_in_changes_between_members_as_percent_of_their_mean_size": 25.0}}}]}